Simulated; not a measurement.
{"formula": "CaP", "space_group": "P-62m", "property": "surface energy and band edges", "of": {"face": "(1 0 -1 1)", "terminations": ["Ca, with CaP at 0.60 Å beneath it as cut", "CaP, with CaP at 0.73 Å and P at 1.42 Å beneath it as cut"]}, "method": {"name": "r²SCAN on a slab", "program": "dft"}, "notes": ["Those differ slightly, which adds to the error of any difference between the runs, and can by itself fail a check.", "The cut breaks 16.5 Ca–P (2.89 to 3.00 Å) bonds per nm², for the two new faces together.", "The slab's two sides differ, so its energy and stress are their means, and any pair of numbers is in the order of the terminations.", "The slab is bare and stoichiometric. A learned potential (PET-OMat) chose its cut."], "caution": "Some of these results are doubtful; see the notes after them.", "structure": {"cell": {"a": 7.638, "c": 5.724}, "sites": [["Ca", "3f", 0.3083, 0, 0], ["Ca", "3g", 0.6428, 0, 0.5], ["P", "2e", 0, 0, 0.3042], ["P", "4h", "1/3", "2/3", 0.2007]], "relaxed_in": "r²SCAN", "starting_structure": "a calculated one from the Materials Project", "slab": {"atoms": 60, "thickness_A": 21.6, "surface_cell": {"a": 7.64, "b": 9.54, "gamma": 66.4}}}, "values": {"mean_surface_energy_J_per_m2": null, "ionisation_energy_eV": null, "electron_affinity_eV": null}, "ground_state": {"method": "r²SCAN", "program": "dft", "energy_above_hull_meV_per_atom": 0, "magnetic_order": "none"}, "notes_on_the_results": {"notes": ["As cut, the slab has an electric field inside, from a polar cut or from charge that passes between its sides, and it wasn't relaxed. Another termination of this face needn't have one. Such a field tilts a slab's levels, and makes its energy depend on its thickness. So its figures are unreliable, and none is given as a value.", "The remaining notes are on the crystal's structure and ground state.", "At its size, the gap in r²SCAN is typically 20 to 40% too narrow, by our tests, and can be under half the real one."], "on_the_method": {"known_error": "None applies, since it gives no value."}}, "run_times": {"this_property": ["The learned potential PET-OMat, first guess at the structure, which DFT may not use (12 atoms): 8 s on 4 vCPUs (AMD EPYC).", "The learned potential PET-OMat, screening and relaxations of candidate slabs, 3 runs (at most 128 atoms): from 33 s (1 face) to 2.8 min (12 faces) on 16 vCPUs (Intel Xeon), summing to 4.0 min.", "r²SCAN single point, 2 runs (60 atoms, cell with vacuum): 2.0 min (15 k-points) and 5.0 min (50 k-points) on 16 vCPUs (AMD EPYC).", "r²SCAN single point, 9 runs: from 13 s (12 atoms, 135 k-points) to 3.4 min (12 atoms, 720 k-points) on 4 vCPUs (AMD EPYC), summing to 8.0 min.", "r²SCAN single point, 11 runs: from 34 s (36 atoms, 20 k-points, cell with vacuum) to 6.9 min (120 atoms, 24 k-points, cell with vacuum) on 16 vCPUs (AMD EPYC), summing to 22 min.", "r²SCAN relaxation in a fixed cell, 2 runs (cell with vacuum): 61 s (24 atoms, 12 k-points, 6 steps) and 2.4 min (36 atoms, 8 k-points, 5 steps) on 4 vCPUs (Intel Xeon).", "r²SCAN relaxation in a fixed cell, 4 runs (cell with vacuum): from 36 s (36 atoms, 12 k-points, 5 steps) to 3.2 min (120 atoms, 6 k-points, 5 steps) on 16 vCPUs (AMD EPYC), summing to 6.5 min.", "r²SCAN single point with band energies, 3 runs (cell with vacuum): from 72 s (60 atoms, 15 k-points, bands at 18 k-points) to 5.3 min (120 atoms, 6 k-points, bands at 14 k-points) on 16 vCPUs (AMD EPYC), summing to 7.8 min.", "r²SCAN single point with band energies (12 atoms, 80 k-points, bands at 1 k-point): 12 s on 4 vCPUs (AMD EPYC).", "HSE06 single point with band energies (12 atoms, 80 k-points, bands at 2 k-points): 29 s on 16 vCPUs (AMD EPYC).", "HSE06 single point, 2 runs (cell with vacuum): 3.7 min (24 atoms, 9 k-points) and 10 min (36 atoms, 6 k-points) on 16 vCPUs (AMD EPYC).", "HSE06 single point (72 atoms, 4 k-points, cell with vacuum): 41 min on 32 vCPUs (AMD EPYC).", "Together these used 39 vCPU-hours.", "These runs were for 4 cuts of its faces together."]}}